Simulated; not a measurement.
{"series": "added HF (2/3 for each (1×1) cell), on H-ended (111) faces of the class: group IV", "what_changes": "the material, and with it the slab's cell and thickness", "about": "These values are gathered from the members' own records, and the series may have further members that aren't given here. A pair of members is compared in the methods that have both. The methods disagree on it if two put it in opposite orders, each by more than any stated margin, and it's otherwise too close to tell if one is within that margin. Signs are counted likewise. A percentage is null where the mean size is within the margin. Agreement between methods doesn't show that they're right.", "quantities": [{"quantity": "the mean energy of HF(g) → HF(surface, split or whole), in eV", "methods_and_checks": ["r²SCAN+rVV10, on the lowest structures that a search on learned potentials and DFT's relaxations found. A mean or a change counts from the starting surface. RPBE, rev-vdW-DF2 and HSE06 are single points on the r²SCAN+rVV10 structures and lattice, and of those only rev-vdW-DF2 has dispersion. The cell keeps the untreated lattice, so a modified layer can be strained. Energies have no zero-point, thermal or spin–orbit terms, and none is a barrier. Against measurements, r²SCAN+rVV10 overbound atoms on metals by a mean 12% of their bonds (28% for halogens), where RPBE erred by 5%, and its shifts of levels were off by 38%. Both missed our marks. No binding energy was checked on a semiconductor."], "members": [{"member": "Ge(111), with one H on each top Ge atom, at 4.8 per nm²", "note": "Back bonds broken in the cell: 1. Added atoms that lie beneath a neighbour, other than H on N, O or a halogen: 0. Still whole: 5 of the 6 HF. A whole HF that only dispersion holds didn't count, and might be lower.", "r²SCAN+rVV10": -0.35, "RPBE": -0.08, "rev-vdW-DF2": -0.31, "HSE06": -0.19}, {"member": "Si(111), with one H on each top Si atom, at 5.2 per nm²", "note": "Back bonds broken in the cell: 6. Added atoms that lie beneath a neighbour: 0. Atoms other than H, N, O, S and halogens that lie over 1.2 Å from the starting places that they best match: 2 Si (up to 4.6 Å; 2 lifted by over 1.5 Å, and at most 3.3). Still whole: 0 of the 6 HF.", "r²SCAN+rVV10": -1.13, "RPBE": -0.73, "rev-vdW-DF2": -1.01, "HSE06": -0.91}], "agreement": {"margin": 0.03, "all methods": {"on_each_member's_sign": {"agree": 2, "disagree": 0}, "on_each_pair's_order": {"agree": 1, "disagree": 0}}, "RPBE against r²SCAN+rVV10": {"on_each_member's_sign": {"agree": 2, "disagree": 0}, "on_each_pair's_order": {"agree": 1, "disagree": 0}, "mean_difference": 0.335, "mean_absolute_difference_as_percent_of_the_mean_size": 45.3, "mean_absolute_difference_in_changes_between_members_as_percent_of_their_mean_size": 16.7}, "rev-vdW-DF2 against r²SCAN+rVV10": {"on_each_member's_sign": {"agree": 2, "disagree": 0}, "on_each_pair's_order": {"agree": 1, "disagree": 0}, "mean_difference": 0.08, "mean_absolute_difference_as_percent_of_the_mean_size": 10.8, "mean_absolute_difference_in_changes_between_members_as_percent_of_their_mean_size": 10.3}, "HSE06 against r²SCAN+rVV10": {"on_each_member's_sign": {"agree": 2, "disagree": 0}, "on_each_pair's_order": {"agree": 1, "disagree": 0}, "mean_difference": 0.19, "mean_absolute_difference_as_percent_of_the_mean_size": 25.7, "mean_absolute_difference_in_changes_between_members_as_percent_of_their_mean_size": 7.7}}}, {"quantity": "the rise of the vacuum level over the slab's inside, in eV", "methods_and_checks": ["r²SCAN+rVV10, on the lowest structures that a search on learned potentials and DFT's relaxations found. A mean or a change counts from the starting surface. RPBE, rev-vdW-DF2 and HSE06 are single points on the r²SCAN+rVV10 structures and lattice, and of those only rev-vdW-DF2 has dispersion. The cell keeps the untreated lattice, so a modified layer can be strained. Energies have no zero-point, thermal or spin–orbit terms, and none is a barrier. Against measurements, r²SCAN+rVV10 overbound atoms on metals by a mean 12% of their bonds (28% for halogens), where RPBE erred by 5%, and its shifts of levels were off by 38%. Both missed our marks. No binding energy was checked on a semiconductor. A rebuilt layer's shift of levels depends on the structure that its search ended in, which all the methods share. In 76 such layers a second search moved it by a mean 22% (0.24 eV) in r²SCAN+rVV10, and by up to 2 eV, with a change of sign. It moved 78 plain overlayers' shifts by a mean 4%, and seven of those by 0.05 to 0.5 eV."], "members": [{"member": "Ge(111), with one H on each top Ge atom, at 4.8 per nm²", "r²SCAN+rVV10": 0.87, "RPBE": 0.84, "rev-vdW-DF2": 0.83, "HSE06": 0.89}, {"member": "Si(111), with one H on each top Si atom, at 5.2 per nm²", "r²SCAN+rVV10": 0.92, "RPBE": 0.89, "rev-vdW-DF2": 0.91, "HSE06": 1.0}], "agreement": {"margin": 0.03, "all methods": {"on_each_member's_sign": {"agree": 2, "disagree": 0}, "on_each_pair's_order": {"agree": 1, "disagree": 0}}, "RPBE against r²SCAN+rVV10": {"on_each_member's_sign": {"agree": 2, "disagree": 0}, "on_each_pair's_order": {"agree": 1, "disagree": 0}, "mean_difference": -0.03, "mean_absolute_difference_as_percent_of_the_mean_size": 3.4, "mean_absolute_difference_in_changes_between_members_as_percent_of_their_mean_size": 0.0}, "rev-vdW-DF2 against r²SCAN+rVV10": {"on_each_member's_sign": {"agree": 2, "disagree": 0}, "on_each_pair's_order": {"agree": 1, "disagree": 0}, "mean_difference": -0.025, "mean_absolute_difference_as_percent_of_the_mean_size": 2.8, "mean_absolute_difference_in_changes_between_members_as_percent_of_their_mean_size": 60.0}, "HSE06 against r²SCAN+rVV10": {"on_each_member's_sign": {"agree": 2, "disagree": 0}, "on_each_pair's_order": {"agree": 1, "disagree": 0}, "mean_difference": 0.05, "mean_absolute_difference_as_percent_of_the_mean_size": 5.6, "mean_absolute_difference_in_changes_between_members_as_percent_of_their_mean_size": 120.0}}}]}